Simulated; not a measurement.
{"step": "CH3N(CH2)NH* → CH3N(CH)NH* + H*", "face": "Pt(111)", "about": "Part of a network of reactions for the thermal atomic layer deposition of Pt on itself. The slab was cut from the crystal at rev-vdW-DF2's lattice (a = 3.954 Å), and is 6.8 Å thick, with its lowest 50% of atoms held. In rev-vdW-DF2's tests of this slab with Cl, CO and an adatom, a finer k-mesh than the energies' moved an energy of adsorption by up to 0.02 eV (1.5%), a wider cell (where the site was the same) by 0.03 eV (1.7%), and more held layers by 0.04 eV (2.7%), where the percentages are of those energies' mean size.", "method": "Plane-wave PAW DFT in our DFT code. rev-vdW-DF2 made the structures and vibrations, from starts that learned potentials proposed, and r²SCAN+rVV10, optB88-vdW and RPBE are single points on those structures. optB88-vdW is close kin to rev-vdW-DF2, so their agreement shows little, and RPBE has no dispersion, so it binds large fragments too weakly. A star marks what is adsorbed. Each fragment is alone in its cell on a clean face, where a film that grows is crowded and rough. Energies are electronic, with no zero-point energy unless they say so. The slab is Pt76, with its lowest 38 atoms held, in a cell of 1.29 nm² by 25 Å, with a dipole correction. Its k-mesh is 2×2 shifted for structures and 3×3 shifted for energies, which are extrapolated from a Gaussian smearing of 0.2 eV. Each energy had a search for lower electronic states. rev-vdW-DF2's also tested for a magnet, and the other methods have spin only where it found one. Wavenumbers are with the slab held still, so by the reduced mass the stretch of a bond to one of its atoms is too low, by up to about half where that atom is much the lighter. Reactants and products are each at their lowest found, and apart, from runs that aren't among those timed here. Atoms count as bonded within 1.22 times the sum of their covalent radii plus 0.1 Å, and hollows of different stacking aren't told apart.", "search": "The learned potential PET-MAD began 18 scans and 40 guesses with the bonds half made, and refined the lowest, which it also tried at 24 other places. Another learned potential climbed from 32 copies of the lowest tops. DFT tried 3 of the lowest paths, and a lower one may exist. Moves between sites and conformers are taken to be faster than the step. One calculator jumped between all these structures, which is the likely cause of any warning on its trajectory's energy.", "known_errors": ["Against 15 barriers of small molecules on Ru, Rh, Ir and NiAl, derived from measurements (three are those of functionals that match molecular beams, one of them RPBE), the mean absolute error was 0.41 eV (46% of the mean size) in rev-vdW-DF2, 0.50 (55%) in r²SCAN+rVV10, 0.35 (39%) in optB88-vdW and 0.16 (18%) in RPBE. On average rev-vdW-DF2 put the 7 from the gas 0.56 eV (77%) too low, the 5 splittings on the surface 0.29 eV (31%) too low and the 3 recombinations 0.28 eV (22%) too high. In rev-vdW-DF2, 29 differences between them of over 0.2 eV (0.87 on average) were 58% off, and 86% had the right sign. So rev-vdW-DF2 missed our pass mark (0.2 eV and 25%, with differences under 50% off and 85% right in sign). RPBE met it. Trends between faces are barely tested. No measured case had a halogen, a precursor or a large ligand, or was on Mo or a silicide.", "A random 162 steps were searched again on PET-MAD alone, about three times as hard and from another seed. In rev-vdW-DF2 its top was over 0.1 eV lower (about 14% of a typical barrier) in 24, and that much higher in 11. Only 10 of the lower ones were converged saddles that lead to the products, and those were at most 0.5 eV lower.", "As a test of the program alone, VASP made r²SCAN+rVV10 single points on the same structures for 1099 steps of smaller fragments without spin. Its barriers differed from our DFT code's by a mean 0.004 eV (0.6% of their mean size), and by at most 0.03."], "outcome": "The top is a saddle that was converged on DFT's forces, with a negative curvature along its mode. DFT relaxations from its two sides gave the structures before and after it. Those could stop at 0.05 eV/Å, so either may be a shelf and no true minimum.", "top_above_the_reactants_eV": {"rev-vdW-DF2": 0.63, "r²SCAN+rVV10": 0.8, "optB88-vdW": 0.63, "RPBE": 0.28, "range": "0.52 eV, 89% of their mean size (0.17 eV without RPBE)"}, "reaction_energy_eV": {"rev-vdW-DF2": -0.05, "r²SCAN+rVV10": -0.04, "optB88-vdW": 0.0, "RPBE": -0.27, "range": "0.27 eV, of values near zero (0.05 eV without RPBE)", "signs": "too near zero to tell"}, "rates": {"about": "By transition-state theory, at kT/h over the highest in free energy of the top and the two sides, with no tunnelling, diffusion or count of equivalent paths. Where two fragments meet, a constant is per site, and is to be multiplied by both coverages. The adsorbate's atoms vibrate harmonically on a rigid slab, with imaginary modes and those under 50 cm⁻¹ raised to that, which understates the entropy of what is loosely bound.", "°C": [200, 300, 400], "forward": {"rev-vdW-DF2_zero_point_change_to_the_top_eV": -0.17, "rev-vdW-DF2_prefactor_over_the_top_at_300_°C_per_s": "2.1e+14", "log10_rate_constant_per_s": {"rev-vdW-DF2": [9.3, 10.3, 11.0], "r²SCAN+rVV10": [7.5, 8.8, 9.7], "optB88-vdW": [9.3, 10.3, 11.0], "RPBE": [13.0, 13.1, 13.1], "range": [5.5, 4.3, 3.4], "range_without_RPBE": [1.8, 1.5, 1.3]}}, "backward": {"rev-vdW-DF2_zero_point_change_to_the_top_eV": -0.03, "rev-vdW-DF2_prefactor_over_the_top_at_300_°C_per_s": "2.9e+13", "log10_rate_constant_per_s": {"rev-vdW-DF2": [6.4, 7.7, 8.6], "r²SCAN+rVV10": [4.7, 6.3, 7.4], "optB88-vdW": [6.9, 8.1, 8.9], "RPBE": [7.8, 8.6, 9.2], "range": [3.1, 2.3, 1.8], "range_without_RPBE": [2.2, 1.8, 1.5]}}}, "in_rev-vdW-DF2": {"apart": {"CH3N(CH2)NH*": "C to 1 Pt; N to 1 Pt; N to 2 Pt", "CH3N(CH)NH*": "C to 1 Pt; N to 2 Pt", "H*": "H to 3 Pt"}, "along_the_path": {"before": {"eV_against_the_top_on_the_structures_mesh": -0.5, "parting_C1–H2_Å": 1.1, "bonded": "C to 1 Pt; N to 1 Pt"}, "top": {"eV_against_the_top_on_the_structures_mesh": 0.0, "parting_C1–H2_Å": 1.52, "bonded": "C to 1 Pt; H to 1 Pt; N to 1 Pt"}, "after": {"eV_against_the_top_on_the_structures_mesh": -0.5, "parting_C1–H2_Å": 3.11, "bonded": "C to 1 Pt; H to 1 Pt; N to 1 Pt"}}, "at_the_top": {"bonds_to_the_slab_Å": {"C1–Pt(s)": [2.01], "H2–Pt(s)": [1.68], "N9–Pt(s)": [1.99]}, "own_bonds_Å": {"C1–N4": 1.36, "N4–C5": 1.47, "N4–N9": 1.33}, "bader_charge_e": 0.13, "bader_charges_e": {"C1": 0.36, "N4": -0.7, "C5": 0.32, "N9": -0.52}, "work_function_eV": {"clean": 5.95, "with_it": 4.41}, "d_band_centre_of_the_bonded_atoms_when_clean_eV": -2.18, "largest_move_of_a_slab_atom_Å": 0.15, "wavenumbers_cm-1": "719i 55 107 138 142 206 294 321 341 516 650 695 733 863 935 1074 1091 1143 1232 1342 1370 1412 1429 1443 1522 2954 3020 3062 3081 3426", "structure_Å": "C1 0.00 0.00 2.03; H2 -0.13 -1.45 1.59; H3 -0.85 0.12 2.71; N4 1.18 -0.05 2.69; C5 1.26 -0.05 4.15; H6 2.04 0.65 4.47; H7 0.30 0.28 4.55; H8 1.49 -1.06 4.51; N9 2.31 -0.33 2.04; H10 3.14 -0.24 2.63; Pt(s) -0.21 0.67 0.15; Pt(s) 0.09 -2.17 0.09; Pt(s) 2.43 -0.45 0.06"}}, "run_times": ["a search for a fragment's poses with the learned potential PET-MAD (86 atoms): 923 s on 16 vCPUs (Intel Xeon).", "a search for a step's saddles with the learned potential PET-MAD (86 atoms): 2,054 s on 16 vCPUs (Intel Xeon).", "rev-vdW-DF2 search for a saddle and its ends in our DFT code, with the learned potential PET-MAD choosing the steps (86 atoms): 2,272 s on 16 vCPUs (Intel Xeon).", "rev-vdW-DF2 relaxation of a slab in our DFT code (76 atoms): 85 s on 16 vCPUs (Intel Xeon).", "rev-vdW-DF2 single point on a slab in our DFT code, with a search for lower electronic states, 3 runs (76 to 86 atoms): 26 to 685 s each on 16 vCPUs (AMD EPYC).", "r²SCAN+rVV10 single point on a slab in our DFT code, with a search for lower electronic states, 2 runs (76 to 86 atoms): 201 to 462 s each on 16 vCPUs (AMD EPYC, Intel Xeon).", "optB88-vdW single point on a slab in our DFT code, with a search for lower electronic states, 2 runs (76 to 86 atoms): 106 to 133 s each on 16 vCPUs (AMD EPYC).", "RPBE single point on a slab in our DFT code, with a search for lower electronic states, 2 runs (76 to 86 atoms): 80 to 88 s each on 16 vCPUs (AMD EPYC, Intel Xeon).", "searches for saddles and their ends with a learned potential, and not DFT (86 atoms): 20 s on one shared H100.", "rev-vdW-DF2 force constants of an adsorbate by finite differences in our DFT code, 2 runs (86 atoms): 894 to 916 s each on 16 vCPUs (AMD EPYC, Intel Xeon)."]}